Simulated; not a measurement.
{"formula": "AgBiIn4S8", "space_group": "R3m", "property": "shifts of the vibrations at Γ with pressure", "method": {"name": "harmonic modes at Γ, from force constants by perturbation theory in r²SCAN, in cells with 1% less and more volume, with the shape and atoms relaxed", "program": "The DFT code, with our own scripts for the modes and their slopes", "known_error": "In our tests on 14 insulators without moments, half of 62 measured slopes, all under 10 cm⁻¹ per GPa, were met within 0.4, and nine in ten within 1.1."}, "notes": ["A Grüneisen parameter is −d ln ν/d ln V, and a slope is that times the frequency over the bulk modulus, both at zero pressure and 0 K.", "Under 50 cm⁻¹ neither a Grüneisen parameter nor a slope counts as a value, since a small error in the forces can change them much.", "In our tests, two codes' Grüneisen parameters differed by up to 0.15 for lines above 170 cm⁻¹, and mostly by up to 0.4 for those from 90 to 150, and none under 90 was compared. For a line near 90 cm⁻¹ that pressure softens fast, they were −5.9 and −4.4.", "Polar modes are taken at their transverse frequencies.", "The vibrations are calculated without spin–orbit coupling, which can shift them with such heavy atoms.", "The remaining notes are on the crystal's structure and ground state.", "r²SCAN puts Cu's and Ag's filled d levels too high, so such a compound's gap is typically 0.6 to 1.1 eV too narrow, and can close."], "structure": {"cell": {"a": 7.782, "c": 19.203}, "sites": [["Ag", "3a", 0, 0, 0], ["Bi", "3a", 0, 0, 0.3663], ["In", "3a", 0, 0, 0.7494], ["In", "9b", 0.1595, 0.8405, 0.2069], ["S", "3a", 0, 0, 0.1308], ["S", "3a", 0, 0, 0.6152], ["S", "9b", 0.1611, 0.8389, 0.4648], ["S", "9b", 0.1732, 0.8268, 0.9487]], "relaxed_in": "r²SCAN", "starting_structure": "a calculated one from the Alexandria database"}, "values": {"highest_mode_slope_cm-1_per_GPa": 7.7, "highest_mode_gruneisen_parameter": 1.52, "least_gruneisen_parameter_of_modes_from_50_cm-1": 0.3, "modes": [{"frequency_cm-1": 40, "symmetry": "E", "allowed_in": "Raman and infrared", "gruneisen_parameter": null, "slope_cm-1_per_GPa": null, "kinetic_energy_and_motion": "In 48%, Bi 39%"}, {"frequency_cm-1": 45, "symmetry": "A2", "allowed_in": "neither Raman nor infrared", "gruneisen_parameter": null, "slope_cm-1_per_GPa": null, "kinetic_energy_and_motion": "In 84%, S 16%"}, {"frequency_cm-1": 60, "symmetry": "A1", "allowed_in": "Raman and infrared", "gruneisen_parameter": 0.3, "slope_cm-1_per_GPa": 0.3, "kinetic_energy_and_motion": "Ag 39%, Bi 36%, In 16%"}, {"frequency_cm-1": 63, "symmetry": "E", "allowed_in": "Raman and infrared", "gruneisen_parameter": 0.9, "slope_cm-1_per_GPa": 0.9, "kinetic_energy_and_motion": "Ag 60%, In 31%"}, {"frequency_cm-1": 73, "symmetry": "E", "allowed_in": "Raman and infrared", "gruneisen_parameter": 0.8, "slope_cm-1_per_GPa": 0.8, "kinetic_energy_and_motion": "In 71%, Bi 20%"}, {"frequency_cm-1": 83, "symmetry": "A1", "allowed_in": "Raman and infrared", "gruneisen_parameter": 1.4, "slope_cm-1_per_GPa": 1.8, "kinetic_energy_and_motion": "In 48%, Ag 36%"}, {"frequency_cm-1": 88, "symmetry": "E", "allowed_in": "Raman and infrared", "gruneisen_parameter": 0.7, "slope_cm-1_per_GPa": 1.0, "kinetic_energy_and_motion": "In 70%, Ag 18%"}, {"frequency_cm-1": 146, "symmetry": "E", "allowed_in": "Raman and infrared", "gruneisen_parameter": 1.6, "slope_cm-1_per_GPa": 3.6, "kinetic_energy_and_motion": "In 66%, S 19%"}, {"frequency_cm-1": 148, "symmetry": "A1", "allowed_in": "Raman and infrared", "gruneisen_parameter": 1.7, "slope_cm-1_per_GPa": 3.7, "kinetic_energy_and_motion": "In 65%"}, {"frequency_cm-1": 163, "symmetry": "A1", "allowed_in": "Raman and infrared", "gruneisen_parameter": 1.6, "slope_cm-1_per_GPa": 3.9, "kinetic_energy_and_motion": "S 69%, In 21%"}, {"frequency_cm-1": 168, "symmetry": "A2", "allowed_in": "neither Raman nor infrared", "gruneisen_parameter": 1.4, "slope_cm-1_per_GPa": 3.6, "kinetic_energy_and_motion": "S 99%; stretches In–S"}, {"frequency_cm-1": 168, "symmetry": "E", "allowed_in": "Raman and infrared", "gruneisen_parameter": 1.5, "slope_cm-1_per_GPa": 3.8, "kinetic_energy_and_motion": "S 95%; stretches In–S"}, {"frequency_cm-1": 171, "symmetry": "A1", "allowed_in": "Raman and infrared", "gruneisen_parameter": 1.11, "slope_cm-1_per_GPa": 2.8, "kinetic_energy_and_motion": "In 75%"}, {"frequency_cm-1": 189, "symmetry": "E", "allowed_in": "Raman and infrared", "gruneisen_parameter": 1.4, "slope_cm-1_per_GPa": 3.9, "kinetic_energy_and_motion": "S 89%"}, {"frequency_cm-1": 200, "symmetry": "E", "allowed_in": "Raman and infrared", "gruneisen_parameter": 1.49, "slope_cm-1_per_GPa": 4.4, "kinetic_energy_and_motion": "S 77%, In 21%; stretches In–S"}, {"frequency_cm-1": 209, "symmetry": "E", "allowed_in": "Raman and infrared", "gruneisen_parameter": 1.37, "slope_cm-1_per_GPa": 4.3, "kinetic_energy_and_motion": "S 87%; stretches In–S"}, {"frequency_cm-1": 218, "symmetry": "A1", "allowed_in": "Raman and infrared", "gruneisen_parameter": 2.93, "slope_cm-1_per_GPa": 9.5, "kinetic_energy_and_motion": "S 85%; stretches In–S"}, {"frequency_cm-1": 225, "symmetry": "A2", "allowed_in": "neither Raman nor infrared", "gruneisen_parameter": 1.5, "slope_cm-1_per_GPa": 5.0, "kinetic_energy_and_motion": "S 85%, In 15%; stretches In–S"}, {"frequency_cm-1": 247, "symmetry": "E", "allowed_in": "Raman and infrared", "gruneisen_parameter": 1.28, "slope_cm-1_per_GPa": 4.7, "kinetic_energy_and_motion": "S 93%; stretches In–S"}, {"frequency_cm-1": 263, "symmetry": "E", "allowed_in": "Raman and infrared", "gruneisen_parameter": 1.0, "slope_cm-1_per_GPa": 3.9, "kinetic_energy_and_motion": "S 94%"}, {"frequency_cm-1": 264, "symmetry": "A1", "allowed_in": "Raman and infrared", "gruneisen_parameter": 1.53, "slope_cm-1_per_GPa": 6.0, "kinetic_energy_and_motion": "S 92%; stretches In–S"}, {"frequency_cm-1": 286, "symmetry": "E", "allowed_in": "Raman and infrared", "gruneisen_parameter": 1.91, "slope_cm-1_per_GPa": 8.1, "kinetic_energy_and_motion": "S 90%; stretches In–S"}, {"frequency_cm-1": 302, "symmetry": "E", "allowed_in": "Raman and infrared", "gruneisen_parameter": 1.62, "slope_cm-1_per_GPa": 7.3, "kinetic_energy_and_motion": "S 91%; stretches Ag–S and In–S"}, {"frequency_cm-1": 302, "symmetry": "A1", "allowed_in": "Raman and infrared", "gruneisen_parameter": 1.66, "slope_cm-1_per_GPa": 7.5, "kinetic_energy_and_motion": "S 91%; stretches Ag–S and In–S"}, {"frequency_cm-1": 326, "symmetry": "A1", "allowed_in": "Raman and infrared", "gruneisen_parameter": 1.72, "slope_cm-1_per_GPa": 8.3, "kinetic_energy_and_motion": "S 97%; stretches In–S"}, {"frequency_cm-1": 342, "symmetry": "A1", "allowed_in": "Raman and infrared", "gruneisen_parameter": 1.52, "slope_cm-1_per_GPa": 7.7, "kinetic_energy_and_motion": "S 98%; stretches In–S and Ag–S"}], "bulk_modulus_GPa": 67, "percent_change_of_axes_for_1_percent_of_volume": {"a": 0.34, "c": 0.32}}, "ground_state": {"method": "r²SCAN", "program": "dft", "energy_above_hull_meV_per_atom": 22, "magnetic_order": "none"}, "notes_on_the_results": {"notes": ["A separate calculation of its harmonic spectrum, by frozen waves, found no imaginary mode at its own wavevectors."]}, "run_times": {"this_property": ["r²SCAN relaxation in a fixed cell, 5 runs (14 atoms, 5×5×5 k-mesh): from 12 s (1 step) to 33 s (6 steps) on 16 vCPUs (AMD EPYC), summing to 1.7 min.", "r²SCAN DFPT Γ-point phonons with their ground state, 4 runs (14 atoms): from 1.9 min to 5.6 min (both of those: 8×8×8 k-mesh) on 16 vCPUs, summing to 14 min.", "Together these used 4.2 vCPU-hours."]}}